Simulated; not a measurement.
{"formula": "BaCu2ZrS4", "space_group": "I222", "property": "elastic stiffness", "method": {"name": "r²SCAN, from the stresses under strains of about 1% with the atoms relaxed, at 0 K", "program": "dft", "known_error": "In our tests of r²SCAN on semiconductors and insulators without moments, the bulk modulus was typically 6% from the measured one (167 crystals), and the shear modulus 4%, mostly too high (57)."}, "notes": ["The constants are the independent ones, in Voigt's notation, with x along a and y in the plane of a and b.", "The first three moduli are a polycrystal's, as Hill's means of Reuss's and Voigt's bounds, and they give the sound speeds and the Debye temperature. The hydrostatic bulk modulus is a single crystal's, in the limit of zero pressure. The minimum conductivity is Cahill's estimate of what vibrations alone would carry in the same solid fully disordered, at high temperature, and isn't the crystal's.", "An elastically stable crystal can still have unstable vibrations.", "The remaining notes are on the crystal's structure and ground state.", "r²SCAN puts Cu's and Ag's filled d levels too high, so such a compound's gap is typically 0.6 to 1.1 eV too narrow, and can close."], "caution": "Some of these results are doubtful; see the notes after them.", "values": {"bulk_modulus_GPa": 33.6, "shear_modulus_GPa": 11.8, "young_modulus_GPa": 31.8, "poisson_ratio": 0.34, "elastically_stable": true, "elastic_constants_GPa": {"C11": 83.4, "C12": 25.1, "C13": 21.8, "C22": 44.2, "C23": 17.4, "C33": 58.4, "C44": 3.5, "C55": 7.6, "C66": 22.9}, "density_g_per_cm3": 4.16, "hydrostatic_bulk_modulus_GPa": 32.2, "bulk_modulus_bounds_GPa": [32.2, 35.0], "shear_modulus_bounds_GPa": [8.8, 14.9], "universal_anisotropy_index": 3.6, "bulk_over_shear_modulus": 2.84, "young_moduli_along_x_y_z_GPa": [66.4, 34.4, 49.5], "linear_compressibilities_along_x_y_z_per_TPa": [4.4, 15.9, 10.7], "longitudinal_sound_speed_km_per_s": 3.45, "transverse_sound_speed_km_per_s": 1.69, "mean_sound_speed_km_per_s": 1.89, "debye_temperature_K": 195, "minimum_lattice_thermal_conductivity_W_per_m_K": 0.45}, "structure": {"cell": {"a": 6.176, "b": 7.505, "c": 8.335}, "sites": [["Ba", "2a", 0, 0, 0], ["Cu", "4j", 0, 0.5, 0.1497], ["Zr", "2c", 0, 0, 0.5], ["S", "8k", 0.2252, 0.1794, 0.3236]], "relaxed_in": "r²SCAN", "starting_structure": "a calculated one from the Alexandria database"}, "ground_state": {"method": "r²SCAN", "program": "dft", "energy_above_hull_meV_per_atom": 93, "magnetic_order": "none"}, "notes_on_the_results": {"notes": ["The crystal is so anisotropic that its polycrystal's shear modulus, and what follows from that, is only a rough guide."]}, "run_times": {"this_property": ["r²SCAN relaxation in a fixed cell for the elastic constants, 6 runs (8 atoms, 96 k-points): from 13 s (5 steps) to 20 s (6 steps) on 16 vCPUs (AMD EPYC), summing to 89 s.", "r²SCAN relaxation in a fixed cell for the elastic constants (8 atoms, 96 k-points, 1 step): 11 s on 4 vCPUs (Intel Xeon).", "Together these used 24 vCPU-minutes."]}}